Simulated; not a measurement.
{"material": "amorphous As₁₃Se₄₁S₃₁Te₁₅", "nominal_atomic_percent": {"As": 13.0, "S": 31.0, "Se": 41.0, "Te": 15.0}, "how_its_cells_were_made": "A learned potential (a NEP) cooled 6 melts of about 100 atoms (starting temperature 1200 K) at 0.7 K/ps, under 0.3 GPa, and another, PET-MAD, annealed them. VASP, in r²SCAN+rVV10 without spin, then relaxed each glass's atoms and volume at 0 K. The melts were cooled under a load, which was chosen to bring six trial glasses near their measured densities. So fast a quench leaves more disorder than a real glass has, and the composition may really crystallise or unmix.", "cells": 5, "density": {"method": "The volume that VASP's r²SCAN+rVV10 gave after the learned potential's quench.", "known_error": "It was about 4% under the measured density in 32 chalcogenide glasses and films.", "g_per_cm3": 3.99}, "thermal_conductivity": {"method": "Calculated by the harmonic theory of Allen and Feldman, in r²SCAN+rVV10 without spin, by our plane-wave PAW DFT code. That relaxed each cell's atoms again at its volume, to 0.003 eV/Å, and found its force constants by perturbation theory, at 300 eV and Γ. They were interpolated to 4×4×4 wavevectors, with the long-ranged forces of the Born charges. Those forces are left out in cells 1 and 2, where the filled and empty levels at that k-point, which may be a defect's, lie within 0.5 eV, and the levels there are smeared by 0.05 eV. A mode's diffusivity sums its couplings to the others by the heat flux, and we gave that sum's delta function a Gaussian's standard deviation of 0.38 to 0.4 meV, which is four spacings of the lower half of the modes. The modes have Bose–Einstein statistics, and the structure is frozen at every temperature. Anharmonicity, the long free paths of sound waves, any electrons' heat and a film's interfaces are left out.", "known_error": "It usually reads low, and it failed its check on changes. For about 35 chalcogenide glasses and films at room temperature, it gave a median of about 0.75 of the measured value, and 0.6 to 1.15 for eight in ten. Most bulk selenides read about 0.7, as did Ge₂Sb₂Te₅, the best-measured film, while one laboratory's films and two Te-rich glasses mostly read high. It followed the changes among bulk Ge–Ga–Se glasses, but among like tellurides it did worse than assuming none. Other temperatures are unchecked, and many such glasses soften or crystallise below 600 K.", "numerical_tests": "In tests on about ten chalcogenide cells, another k-point moved the value at 300 K by up to 4%, and the recommended 500 eV by about 1% at most. Leaving out the Born charges' forces lowered it by 2 to 6%. VASP's force constants, with our own sum, gave 7% more in one cell. Twice the atoms moved GeSe₂'s by −1 ± 3%.", "cautions": ["Some of these results are doubtful; see the notes after them."], "at_300_k_w_per_m_k": 0.133, "its_standard_error_over_the_cells": 0.003, "by_cell_at_300_k_w_per_m_k": {"1": 0.128, "2": 0.131, "3": 0.143, "4": 0.132, "5": 0.131}, "thermal_diffusivity_at_300_k_mm2_per_s": 0.102, "by_temperature_w_per_m_k": {"100 K": 0.124, "150 K": 0.129, "200 K": 0.131, "250 K": 0.132, "300 K": 0.133, "400 K": 0.134, "500 K": 0.134, "600 K": 0.134}, "notes_on_the_results": {"cautions": ["In cells 1 and 5, some interpolated modes away from Γ are imaginary, and are left out."]}}, "minimum_thermal_conductivity": {"method": "Cahill and Pohl's formula, for comparison, with the speeds of sound from Voigt's averages of VASP's r²SCAN+rVV10 elastic constants. For those a learned potential proposed how the ions follow a strain.", "known_error": "It reads high. For about 35 chalcogenides, the value at 300 K was a median 1.3 times the measured one, and 1.1 to 2.1 for eight in ten. Such cells' Young's moduli average about 14% under the measured ones, so the speeds are probably a little low.", "longitudinal_and_transverse_speeds_km_per_s": [2.22, 1.18], "at_300_k_w_per_m_k": 0.26, "at_high_temperature_w_per_m_k": 0.27}, "thermodynamics": {"method": "Our harmonic sums over the same r²SCAN+rVV10 modes of our DFT code, at constant volume.", "known_error": "They weren't checked against measurements. They leave out anharmonicity, expansion, the glass transition and the configurational entropy.", "heat_capacity_j_per_g_k": {"100 K": 0.236, "150 K": 0.281, "200 K": 0.305, "250 K": 0.319, "300 K": 0.328, "400 K": 0.337, "500 K": 0.341, "600 K": 0.344}, "vibrational_entropy_at_300_k_j_per_k_and_mole_of_atoms": 41.2, "zero_point_energy_mev_per_atom": 28.8}, "vibrations": {"method": "Our sums over the same harmonic r²SCAN+rVV10 modes and Allen–Feldman diffusivities of our DFT code, with the cells pooled. A participation ratio is 1 where all atoms share a mode's energy equally.", "known_error": "They weren't checked against measurements. In four cells of various glasses, VASP's wavenumbers agreed within about 5 cm⁻¹ (root mean square). So small a cell describes the lowest band poorly, and overstates a localised mode's participation ratio.", "columns": ["per cent of the modes", "their mean diffusivity in mm²/s", "per cent of the conductivity at 300 K", "their mean participation ratio at Γ", "per cent of the infrared intensity at Γ, by the Born charges of cells 3, 4 and 5"], "by_wavenumber_per_cm": {"0 to 50": [18.8, 0.273, 53.7, 0.42, 2.5], "50 to 100": [24.4, 0.131, 33.2, 0.39, 9.6], "100 to 150": [14.8, 0.057, 8.6, 0.25, 17.1], "150 to 200": [10.6, 0.021, 2.2, 0.1, 13.9], "200 to 250": [10.8, 0.012, 1.2, 0.07, 19.7], "250 to 300": [6.2, 0.011, 0.6, 0.05, 13.5], "300 to 350": [6.3, 0.005, 0.3, 0.04, 11.9], "350 to 400": [5.0, 0.003, 0.1, 0.03, 6.6], "400 to 450": [1.5, 0.001, 0.0, 0.02, 3.3], "450 to 500": [1.2, 0.0, 0.0, 0.02, 1.9], "500 to 550": [0.2, 0.0, 0.0, 0.02, 0.0], "550 to 600": [0.1, 0.0, 0.0, 0.02, 0.0]}}, "dielectric_response": {"method": "Perturbation theory in r²SCAN+rVV10 by our DFT code, on one shifted k-point, with the ions' part from the harmonic modes at Γ. One soft mode can dominate that part in a cell, so these are medians over cells 3, 4 and 5.", "known_error": "These weren't checked against measurements, and defect levels in a quenched cell's gap can inflate them. In 99 chalcogenide cells the electronic constant was a median 6% above that of a method in VASP, and the static one 9%. In cell 4, the program warned that the k-points may be too few for this response.", "electronic_dielectric_constant": 8.91, "static_dielectric_constant": 14.2, "mean_born_charges_e": {"As": 1.83, "S": -0.74, "Se": -0.4, "Te": 1.05}}, "notes_on_the_results": {"remarks": ["One melt gave no relaxation. The relaxation stalled."]}, "run_times": ["r²SCAN+rVV10 relaxation, perturbation theory and Allen–Feldman sums in our DFT code, 2 runs (97 to 103 atoms): 855 to 975 s each on 16 vCPUs (AMD EPYC).", "r²SCAN+rVV10 relaxation, perturbation theory with a field and Allen–Feldman sums in our DFT code, 3 runs (97 to 103 atoms): 762 to 1,245 s each on 16 vCPUs (AMD EPYC)."]}